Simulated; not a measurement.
{"formula": "SrAl3(BO3)4", "space_group": "R32", "property": "effective masses", "method": {"name": "r²SCAN without spin–orbit coupling or phonons, as the bare bands' conductivity masses, averaged over each edge's carriers at 300 K", "program": "The DFT code and BoltzTraP2 26.3.1"}, "notes": ["A carrier's mass is the harmonic mean over directions.", "The distance to the next band is the least at one k-point, among the states within 0.1 eV of the edge.", "A density-of-states mass is that of one band with both spins which would hold as many carriers.", "The moments are held in their order, which a real crystal may have lost at 300 K. Another order, even of nearly the same energy, can halve or double a heavy mass.", "Coordinates of k are in the reciprocal axes of the conventional cell.", "The remaining notes are on the crystal's structure and ground state.", "By the formula's charges, its anions' p bands have holes, which r²SCAN tends to spread too far. A real crystal would probably trap those, on single anions or between two, and so have a wider gap.", "r²SCAN can choose the wrong magnetic order, or give one to a crystal that really has none."], "caution": "Some of these results are doubtful; see the notes after them.", "values": {"electron_mass_mₑ": 8.7, "electron_masses_by_direction_mₑ": {"in the ab plane": 6.3, "along c": 38}, "electron_density_of_states_mass_mₑ": 6.8, "effective_density_of_conduction_states_at_300_K_per_cm3": 4.4e+20, "conduction_bottom_at": "near k = (0, 1, 0.38)", "distance_to_the_next_conduction_band_of_its_spin_eV": "over 5", "distance_to_the_conduction_bottom_of_the_other_spin_eV": "over 5", "hole_mass_mₑ": 5.4, "hole_masses_by_direction_mₑ": {"in the ab plane": 5.5, "along c": 5.4}, "hole_density_of_states_mass_mₑ": 6.4, "effective_density_of_valence_states_at_300_K_per_cm3": 4.1e+20, "valence_top_at": "near k = (0, 1, 0.38)", "distance_to_the_next_valence_band_of_its_spin_eV": 0.0, "distance_to_the_valence_top_of_the_other_spin_eV": 0.04}, "structure": {"cell": {"a": 9.328, "c": 7.45}, "sites": [["Sr", "3a", 0, 0, 0], ["Al", "9d", 0.5585, 0, 0], ["B", "3b", 0, 0, 0.5], ["B", "9e", 0.4394, 0, 0.5], ["O", "9e", 0.589, 0, 0.5], ["O", "9e", 0.8519, 0, 0.5], ["O", "18f", 0.0361, 0.2256, 0.1982]], "relaxed_in": "r²SCAN", "starting_structure": "a calculated one from the Alexandria database"}, "ground_state": {"method": "r²SCAN", "program": "dft", "energy_above_hull_meV_per_atom": 64, "magnetic_order": "ferromagnetic", "kind_of_order_is_decided_in_this_method": false}, "notes_on_the_results": {"notes": ["Electrons, whose edge lies at a point near k = (0, 1, 0.38): 6.30 mₑ in the ab plane and 38.4 along c, with a harmonic mean of 8.74. Their density-of-states mass, that of one band with both spins which would hold as many carriers as all their valleys do, is 6.79 mₑ. At the edge's own wavevector, the next band of its spin lies 7.18 eV higher. Among the states within 0.1 eV of the edge, that vertical distance falls to about 6.81 eV. The other spin's edge lies about 6.84 eV higher.", "The gap of these bands, 0.11 eV, is well under HSE06's, 0.31, so their edges may be other states than the real ones, or have other shapes.", "The remaining notes are on the crystal's structure and ground state.", "The magnetic order is undecided, since a rougher run with opposed spins, which are slight within the atomic spheres, ended near or below parallel spins and wasn't followed up."], "on_the_method": {"known_error": "We have no test on magnets or on bands as narrow as its electrons' and holes', whose masses depend strongly on the functional, and whose real carriers often hop as small polarons."}}, "run_times": {"this_property": ["r²SCAN single point with band energies, 6 runs (20 atoms, 208 k-points, spin-polarised): from 12 s (bands at 1 k-point) to 56 s (bands at 320 k-points) on 16 vCPUs (AMD EPYC), summing to 3.2 min.", "BoltzTraP2, band interpolation and Boltzmann transport (20 atoms, 9 bands, 342 irreducible k-points): 8 s on 4 vCPUs (AMD EPYC).", "Together these used 51 vCPU-minutes."]}}